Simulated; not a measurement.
{"formula": "CeAg3Br7", "space_group": "Cm", "property": "spin–orbit splittings at the band edges", "method": {"name": "r²SCAN with spin–orbit coupling", "program": "dft", "known_error": "In our tests on 11 semiconductors with no atom heavier than tellurium, r²SCAN's split-off energies were typically 5% under the measured ones (in Carrier and Wei, arXiv:cond-mat/0403409), while its gaps are usually too narrow, and its spin splittings have had only one test against measurement (Sakano et al., arXiv:1205.3005)."}, "notes": ["The bands, and so the gap, were made self-consistent with spin–orbit coupling, with no atom moved.", "Coordinates of k are in the reciprocal axes of the conventional cell.", "The remaining notes are on the crystal's structure and ground state.", "r²SCAN leaves the 4f electron of trivalent Ce at the Fermi level, which can make an insulator a metal. A partly filled 4f shell has several states in r²SCAN, and a calculation can end in one that is up to 0.1 eV per atom above the lowest.", "r²SCAN+rVV10 puts Cu's and Ag's filled d levels too high, so such a compound's gap is typically 1 to 2 eV too narrow, and can close."], "caution": "The crystal's structure or ground state is in some doubt; see the notes after the results.", "structure": {"cell": {"a": 13.035, "b": 7.827, "c": 9.54, "beta": 134.17}, "sites": [["Ag", "2a", 0, 0, 0], ["Ag", "4b", 0.0245, 0.2817, 0.6055], ["Ce", "2a", 0.522, 0, 0.0988], ["Br", "2a", 0.4283, 0, 0.7315], ["Br", "2a", 0.5843, 0, 0.4547], ["Br", "2a", 0.9739, 0, 0.6966], ["Br", "4b", 0.2214, 0.2444, 0.2361], ["Br", "4b", 0.3218, 0.2596, 0.9584]], "relaxed_in": "r²SCAN+rVV10", "starting_structure": "a calculated one from the Alexandria database"}, "values": {"r²SCAN_gap_without_the_coupling_eV": 0.36, "r²SCAN_gap_with_the_coupling_eV": 0.27, "valence_top_at": "near k = (0.42, 0, 0.04)", "conduction_bottom_at": "near k = (1, 0.17, −0.58)", "valence_spin_splitting_meV": 5, "conduction_spin_splitting_meV": 8, "conduction_spin_splitting_coefficient_α_eV_Å": "under 0.05"}, "ground_state": {"method": "r²SCAN+rVV10", "program": "dft", "energy_above_hull_meV_per_atom": 79, "magnetic_order": "none"}, "notes_on_the_results": {"notes": ["Without the coupling, the conduction edge at the zone-boundary point k = (1, 0, −0.5) has three levels within 126 meV. With it, the second pair of levels there lies 140 meV higher than the first, and the third 216 meV higher. The closest fit to one threefold level has a split-off energy of 144 meV. That doesn't count as a value, since they may be unrelated f levels of Ce.", "Without the coupling, the valence edge isn't a threefold level that lies clear of the other bands, so it gets no split-off energy.", "Spins at the valence edge: the band's two branches lie 5.1 meV apart. The edge is a valley away from the k-points at which time reversal makes them meet, so it has no linear coefficient.", "Spins at the conduction edge: the band's two branches lie 7.6 meV apart. The edge lies 0.154 Å⁻¹ from the zone-boundary point k = (1, 0, −0.5), where time reversal makes them meet, and 3.3 meV lower than the band there. Near that point they have no splitting that is linear in k, or one with a coefficient under 0.05 eV Å. The fit gives about 0.039, which is too small to be resolved here.", "The remaining notes are on the crystal's structure and ground state.", "The crystal's relaxation moved far from the starting structure.", "Its Ce comes out tetravalent, with no moment, which is doubtful in a compound without N, O, F or Cl: in our tests Ce was trivalent in all 30 such compounds that had a gap and a measured structure, though most of their formulas ask for that. So the real crystal, if it exists, may have moments on Ce, and then a narrower gap or none, whatever the method's usual error."]}, "run_times": {"this_property": ["r²SCAN single point, 2 runs (11 atoms): 23 s (3×3×3 k-mesh) and 33 s (108 k-points) on 4 vCPUs (Intel Xeon).", "r²SCAN single point with band energies (11 atoms, 4×4×4 k-mesh, bands at 136 k-points): 31 s on 16 vCPUs (Intel Xeon).", "r²SCAN single point with band energies (11 atoms, 4×4×4 k-mesh, bands at 28 k-points): 39 s on 4 vCPUs (Intel Xeon).", "r²SCAN+SOC single point with band energies (11 atoms, 45 k-points, with a search for the band edges over many further k-points): 84 s on 16 vCPUs (Intel Xeon).", "Together these used 37 vCPU-minutes."]}}